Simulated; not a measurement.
{"formula": "La4C2N5", "space_group": "C2/m", "property": "plasma frequency and Fermi velocity", "method": {"name": "r²SCAN", "program": "The DFT code and BoltzTraP2 26.3.1", "known_error": "In our tests on 28 metals, its plasma frequencies missed the measured ones by 13% in the median and were mostly too high, most of all in the magnets Fe and FeSn, at 1.7 and 2.6 times the measured."}, "notes": ["BoltzTraP2 interpolated the bands from 357 irreducible k-points. The sums over the Fermi surface are at 300 K, without spin–orbit coupling. The plasma frequency is Drude's, unscreened. All electrons are taken to have one mean free path λ, which isn't calculated. Correlations that make electrons heavier are left out."], "structure": {"cell": {"a": 12.345, "b": 3.758, "c": 8.996, "beta": 130.05}, "sites": [["La", "4i", 0.077, 0, 0.3397], ["La", "4i", 0.3093, 0, 0.8865], ["C", "4i", 0.425, 0, 0.4068], ["N", "2a", 0, 0, 0], ["N", "4i", 0.3101, 0, 0.4064], ["N", "4i", 0.3927, 0, 0.2229]], "relaxed_in": "r²SCAN", "starting_structure": "a calculated one from the Open Quantum Materials Database"}, "values": {"plasma_frequency_eV": 2.52, "rms_fermi_velocity_1e5_m_per_s": 3.76, "resistivity_times_mean_free_path_1e-16_ohm_m2": 30.5, "lowest_plasma_frequency_eV": 1.46, "highest_plasma_frequency_eV": 3.24, "resistivity_times_mean_free_path_along_best_axis_1e-16_ohm_m2": 20.4, "resistivity_times_mean_free_path_along_worst_axis_1e-16_ohm_m2": 88.3}, "ground_state": {"method": "r²SCAN", "program": "dft", "energy_above_hull_meV_per_atom": 40, "magnetic_order": "none"}, "notes_on_the_results": {"notes": ["The plasma frequency is 3.24 eV at 2° from the normal to the bc plane, 2.53 along b and 1.46 at 2° from c, with a root mean square of 2.52. On their own k-mesh, these sums have 0.25 states per eV and atom at the Fermi level.", "The resistivity times λ is 20.4 × 10⁻¹⁶ Ω m² at 3° from the normal to the bc plane, 26.3 along b and 88.3 at 3° from c, with a harmonic mean of 30.5."]}, "run_times": {"this_property": ["r²SCAN single point with band energies, 3 runs (11 atoms, 288 k-points): from 10 s (bands at 137 k-points) to 13 s (bands at 357 k-points) on 16 vCPUs (AMD EPYC), summing to 34 s.", "BoltzTraP2, band interpolation and Boltzmann transport, 2 runs (11 atoms, 3 bands): 3 s (137 irreducible k-points) and 3 s (357 irreducible k-points) on 4 vCPUs (AMD EPYC).", "Together these used 9.5 vCPU-minutes."]}}